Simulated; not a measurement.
{"formula": "Rb4VS4", "space_group": "P4_2/nmc", "property": "band gap", "method": {"name": "HSE06, without phonons or spin–orbit coupling", "program": "dft", "known_error": "In our tests on 44 magnetic insulators of 3d metals, HSE06 missed the measured gap, mostly an edge of absorption, by 0.7 eV on average, and was usually too wide."}, "notes": ["The least direct gap is taken within one spin.", "HSE06 can open a false gap in a magnetic chalcogenide, pnictide or intermetallic compound of V, Cr, Fe, Co or Ni that is really a metal, or make a real gap far too wide: in one of our tests three times the measured one.", "The remaining notes are on the crystal's structure and ground state.", "r²SCAN+rVV10 can choose the wrong magnetic order, or give one to a crystal that really has none."], "caution": "The crystal's structure or ground state is in some doubt; see the notes after the results.", "values": {"band_gap_eV": 2.0, "gap_type": "indirect", "valence_top_at": "Γ", "conduction_bottom_at": "A", "least_direct_gap_eV": 2.06, "least_direct_gap_at": "Γ"}, "structure": {"origin_choice": 2, "cell": {"a": 9.09, "c": 6.933}, "sites": [["Rb", "8g", 0.25, 0.0286, 0.6014], ["V", "2a", 0.75, 0.25, 0.75], ["S", "8g", 0.25, 0.5441, 0.0759]], "relaxed_in": "r²SCAN+rVV10", "starting_structure": "a calculated one from the Alexandria database"}, "ground_state": {"method": "r²SCAN+rVV10", "program": "dft", "energy_above_hull_meV_per_atom": 0, "band_gap_eV": 0.41, "magnetic_order": "ferromagnetic", "kind_of_order_is_decided_in_this_method": false}, "notes_on_the_results": {"notes": ["Both edges belong to the majority spin.", "The remaining notes are on the crystal's structure and ground state.", "The magnetic order is undecided, since the lowest states are too close to rank with confidence.", "The gap depends on the order: in r²SCAN+rVV10 and on the same k-points, another state, with opposed spins and no net moment, has a gap that is 0.08 eV wider."]}, "run_times": {"this_property": ["HSE06 single point with band energies (18 atoms, 3×3×3 k-mesh, bands at 7 k-points, spin-polarised): 82 s on 16 vCPUs (Intel Xeon)."]}}